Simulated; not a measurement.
{"formula": "Sc5As4Te", "space_group": "Immm", "property": "optical response and colour of a metal", "method": {"name": "r²SCAN", "program": "dft", "known_error": "In our tests on 21 metals, its reflectance near 633 nm missed the measured one by 4 percentage points in the median, but by 19 to 28 in copper, TiN and AuAl₂, and in an earlier test by 38 in VN."}, "notes": ["The spectrum is that of independent particles, without local fields or spin–orbit coupling. The free electrons' damping isn't calculated, but taken as 0.1 eV. The transitions between bands are smeared by 0.1 eV, and their lifetimes, which would smooth peaks and dips, are left out.", "A reflectance is a flat surface's at normal incidence, and the colour is that of its mirror reflection in daylight. They and ε are means over polarisations. The film is free-standing and has that mean ε, and the sunlight is AM1.5G. The sphere is far smaller than the wavelength, and a value for a range is a mean over photon energy.", "The lowest plasmon is taken as the first energy at which ε₁ rises through zero with an ε₂ under 2, or under 5 if that zero is sharp. The strongest peak of energy loss can lie far higher."], "values": {"unscreened_plasma_energy_of_free_electrons_eV": 3.08, "least_unscreened_plasma_energy_over_polarisations_eV": 2.47, "polarisation_of_plasmon_and_onset": "along b", "lowest_plasmon_eV": 0.84, "interband_onset_eV": null, "width_of_clear_window_above_plasmon_eV": 0.0, "reflectance_percent": {"450 nm": 40, "550 nm": 40, "633 nm": 38, "650 nm": 37}, "permittivity_at_633_nm": {"ε1": 10, "ε2": 10}, "interband_ε2": {"0.5 eV": 13, "0.75 eV": 4.3, "1 eV": 4.5, "1.25 eV": 7.7, "1.5 eV": 9.5, "2 eV": 10, "3 eV": 12, "5 eV": 8.3}, "colour_CIELAB": {"L*": 69, "a*": -1, "b*": -2, "C*": 2}, "sunlight_absorbed_by_an_opaque_piece_percent": 60, "daylight_through_a_10_nm_film_percent": 34, "width_of_hyperbolic_range_eV": 0.0, "absorption_of_a_small_sphere_in_water_um2_per_um3": {"400 to 700 nm": 11, "700 to 1350 nm": 5.2}, "mean_interband_ε2_from_800_to_2500_nm": 6.6}, "structure": {"cell": {"a": 3.915, "b": 5.574, "c": 19.673}, "sites": [["Sc", "2a", 0, 0, 0], ["Sc", "4i", 0, 0, 0.1982], ["Sc", "4i", 0, 0, 0.3873], ["As", "4j", 0.5, 0, 0.0997], ["As", "4j", 0.5, 0, 0.2963], ["Te", "2d", 0.5, 0, 0.5]], "relaxed_in": "r²SCAN", "starting_structure": "a calculated one from the Alexandria database"}, "ground_state": {"method": "r²SCAN", "program": "dft", "energy_above_hull_meV_per_atom": 31, "magnetic_order": "none"}, "notes_on_the_results": {"notes": ["The free electrons' plasma energy is 3.08 eV (3.2 along a, 3.5 along b and 2.5 along c). The plasmon is given for light polarised along b, where the crystal conducts best. With the transitions between bands, the lowest plasmon lies at 0.84 eV, where that polarisation's ε₁ rises through zero and ε₂, with the free electrons' part, is 3.6. With such a loss a zero counts only if its width is under a fifth of its energy, and this one's width is 0.16 eV, which depends on the assumed damping. By axis, the lowest plasmons are: none under 8 eV (a zero at 0.84 eV is too damped) along a, 0.84 eV along b and none under 8 eV (a zero at 0.84 eV is too damped) along c.", "Up to 8 eV, the mean ε₂ of the transitions between bands has a local peak of 13 at 2.6 eV. For light polarised along b, the ε₂ of the transitions between bands is already over 1 at 0.3 eV, the lowest energy that is looked at, so no onset is given. It is over 1 at the plasmon, so no clear window, in which it would stay under 1, opens there.", "At 633 nm, depending on the polarisation, it reflects 37% along a, 37% along b and 39% along c, a contrast of 2 points.", "Between 0.5 and 5 eV, a small sphere of it in water absorbs with its most prominent peak at 0.79 eV, where its cross-section for each volume is 15 μm² per μm³ and ε is −2.6 + 3.8i. By 5 eV that cross-section has risen further, to 58. The sphere's plasmon needs ε₁ near −3.5 and a small ε₂.", "From 5.93 eV to 6.35 eV, ε₁ is negative for one polarisation and positive for another, and that is the widest of several such stretches. But to count as hyperbolic it has to be larger in size than ε₂ in both, and no such range is 0.05 eV wide. Within that stretch it comes nearest at 6.29 eV, where ε is −0.24 + 6.0i along a, 0.23 + 6.2i along b and 0.15 + 6.7i along c."]}, "run_times": {"this_property": ["r²SCAN single point with independent-particle optics (10 atoms, 336 k-points, 87 empty bands): 71 min on 4 vCPUs (AMD EPYC)."]}}